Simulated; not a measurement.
{"material": "A free film of antipolar orthorhombic (Pbca) Hf0.5Zr0.5O2 with (010) faces, 6 layers of cations thick, at its crystal's own lattice, with 5 × (H2O taken up) on each face of the cell", "series": ["A free film of antipolar orthorhombic (Pbca) Hf0.5Zr0.5O2 with (010) faces, 6 layers of cations thick, at its crystal's own lattice, with both faces ended alike. What changes is the ending.", "A free film of a compound in the phase antipolar orthorhombic (Pbca) with (010) faces, 6 layers of cations thick, at its crystal's own lattice, with 5 × (H2O taken up) on each face of the cell. What changes is the compound.", "A free film of antipolar orthorhombic (Pbca) Hf0.5Zr0.5O2 with (010) faces, 6 layers of cations thick, at its crystal's own lattice, with n × (H2O taken up) on each face of the cell. What changes is the number n."], "method": "Plane-wave PAW DFT in VASP 6.6.1, with static nuclei and a 600 eV cutoff, on a neutral periodic film of Zr12Hf12O58H20 with 14 Å of vacuum and a dipole correction. It was cut from the crystal's r²SCAN+rVV10 structure (indexed on a cell of 10.023, 5.238 and 5.063 Å at 90.0°, 90.0° and 90.0°), with a face of 5.063 × 10.023 Å at 90.0°. Hf and Zr fill alternate planes, which cross the film. Energies are on a 2×1 k-mesh that is shifted off Γ. Levels are on a 2×2 one with Γ, which can miss a band's edge, and so are HSE06's energies, as differences from r²SCAN+rVV10's. One-shot HSE06 is HSE06's energy and levels on r²SCAN+rVV10's orbitals, without self-consistency. There is no vibrational energy, substrate or electrode. The learned potential PET-MAD, with an electrostatic term of ours, relaxed 5398 arrangements of a face on 5 cuts of the crystal, with the inside held, and then 128 whole films. It also relaxed 5 starts made from the forms that like films take at another thickness or strain, in a smaller cell or in a like compound, or from its own with Hf and Zr exchanged. With steps from PET-MAD, r²SCAN+rVV10 relaxed 7 structures, and this is the lowest that keeps the phase. The others ended +0.00, +0.02, +0.03, +0.17, +0.21 and +0.22 eV from it. No larger cell was searched, and no other phase unless this film or a like one fell into it. Every atom was free, with no symmetry. The other functionals' values are single points on that structure and on its crystal's. By our own marks, a film keeps its phase if at most a twentieth of its middle layers' bonds break, as few are new, and as vectors they lie within 0.35 Å of the crystal's on average. A bond that moves by over 1.2 Å counts as broken.", "known_errors": ["r²SCAN+rVV10's adsorption energies of water, with no vibrations, against 10 heats measured on oxides' powders: 39% off on average (our mark is 25%), and 10 are too large in size; the changes between them are 59% off (mark 50%), and 26 of 33 go the right way. This missed our marks.", "r²SCAN+rVV10's adsorption energies of water and ammonia, with no vibrations, against 6 from thermal desorption off single faces of TiO2 and MgO: 24% off on average (our mark is 25%), and 5 are too large in size; the changes between them are 40% off (mark 50%), and 6 of 6 go the right way. This met our marks.", "r²SCAN+rVV10's surface energies with water, against 7 measured on powders: 62% off on average (our mark is 25%), and 0 are too large in size; the changes between them are 92% off (mark 50%), and 13 of 17 go the right way. This missed our marks.", "The crystals' ionisation energies in HSE06, one-shot or self-consistent, against 9 from photoemission on oxides and GaN: 7% off on average (our mark is 10%), and 3 are too large in size; the changes between them are 71% off (mark 50%), and 24 of 27 go the right way. This missed our marks.", "A search with twice the effort, from another seed, found a lower form, by over 0.02 J/m², in 3 of 34 films with an ending or moved ions that keep their phase. The largest gain was 0.09 J/m², or 8% of their mean surface energy.", "The records give the forms so found, but a film with no such start may have missed as much.", "With hydrogen on the faces, the levels depend on which of several nearly tied arrangements is lowest. In 33 of our first 94 watered films with several forms, those within 0.1 eV of each other differed by over 0.5 eV in the vacuum's step, and by up to 1.9 eV, or 30% of an ionisation energy.", "In PBEsol, Quantum ESPRESSO's energies for each area differ from VASP's by 1.1% on average, in 82 of our bare films.", "On average over the 306 of our bare Hf0.5Zr0.5O2 films that had both, one-shot HSE06 differs from self-consistent HSE06 by 0.2% in the energy for each area, +0.05 eV (+0.6%) in the ionisation energy and +0.13 eV (+2.4%) in the gap."], "doubts": ["Some of these results are doubtful; see the notes after them."], "thickness_at_the_crystal's_density_nm": 1.57, "r²SCAN+rVV10_phase": "Of the 84 bonds that its middle has as cut, it has broken 0, and it has made 0 new. As vectors they lie 0.01 Å from the crystal's. The coordination there is 6.9. So it keeps its phase.", "energies": {"about": "The film's energy over that of its crystal and the gases, for the area of its two faces, so it's their mean. The cell takes up 10 H2O, as free molecules at 0 K.", "surface_energy_J_per_m2": {"r²SCAN+rVV10": -0.276, "r²SCAN": -0.287, "PBEsol": -0.307, "LDA": -0.702, "one-shot HSE06": -0.128}, "the_compound's_usual_phase": "monoclinic (P2₁/c)", "the_film's_energy_over_that_phase's_crystal_and_the_gases_meV_per_cation": {"r²SCAN+rVV10": -51.3, "r²SCAN": -34.9, "PBEsol": -40.2, "LDA": -158.4, "one-shot HSE06": 21.0}, "its_own_crystal's_part_of_that_meV_per_cation": {"r²SCAN+rVV10": 21.6, "r²SCAN": 40.9, "PBEsol": 40.9, "LDA": 26.8, "one-shot HSE06": 54.8}, "coverage": "9.85 × (H2O taken up) per nm²", "energy_of_the_change_from_the_bare_film_eV": {"for": "each (H2O taken up)", "r²SCAN+rVV10": -1.499, "r²SCAN": -1.338, "PBEsol": -1.27, "LDA": -1.668, "one-shot HSE06": -1.132, "methods_agree_on_the_sign": "yes"}}, "r²SCAN+rVV10_stress": {"about": "The film's stress beyond its crystal's, as the mean of its two faces. It's positive where a face would shrink, and x is along the cell's first axis.", "surface_stress_N_per_m": {"xx": -1.99, "yy": -0.41, "xy": 0.08}}, "levels_eV": {"the_top's_vacuum_over_the_bottom's": {"r²SCAN+rVV10": -0.2, "r²SCAN": -0.2, "PBEsol": -0.18, "LDA": -0.19}, "about_the_edges": "Against the vacuum beside each face. The film's own edges are its last filled and first empty levels, wherever in the film they lie. The crystal's edges are those of the bulk, placed by the mean potential at the middle layers' cations, so they leave out surface states and confinement.", "the_film's_own_edges": {"r²SCAN+rVV10": {"top": {"ionisation_energy": 5.87, "electron_affinity": 1.38}, "bottom": {"ionisation_energy": 6.08, "electron_affinity": 1.59}, "gap": 4.49}, "one-shot HSE06": {"top": {"ionisation_energy": 6.65, "electron_affinity": 0.92}, "bottom": {"ionisation_energy": 6.85, "electron_affinity": 1.12}, "gap": 5.73}}, "the_crystal's_edges": {"r²SCAN+rVV10": {"top": {"ionisation_energy": 5.86, "electron_affinity": 1.38}, "bottom": {"ionisation_energy": 6.06, "electron_affinity": 1.58}, "gap": 4.48}, "one-shot HSE06": {"top": {"ionisation_energy": 6.61, "electron_affinity": 0.91}, "bottom": {"ionisation_energy": 6.82, "electron_affinity": 1.11}, "gap": 5.7}}, "change_in_the_crystal's_ionisation_energy_from_the_bare_film_as_the_faces'_mean": {"r²SCAN+rVV10": -2.7, "one-shot HSE06": -2.7, "methods_agree_on_the_sign": "yes"}}, "r²SCAN+rVV10_structure": {"about": "Coordinations are Hoppe's effective ones, with their weighted bond lengths. An anion's charge is Bader's, with its hydrogens'. A face's anions are those down to 1.2 Å under its outer layer of cations.", "space_group_within_0.05_A": "P1", "its_cut_leaves_two_like_faces": true, "the_crystal": {"coordination": 6.9, "bond_A": 2.141, "bader_charge_e": 2.67, "anions": ["8 O on 3 cations at 2.11 Å, -1.33 e", "8 O on 4 cations at 2.18 Å, -1.34 e"]}, "layers_of_cations_from_the_top": {"coordination": [6.9, 6.9, 6.9, 6.9, 6.9, 6.9], "bond_A": [2.138, 2.142, 2.142, 2.142, 2.142, 2.139], "bader_charge_e": [2.69, 2.67, 2.67, 2.67, 2.67, 2.69]}, "spacings_between_them_A": [2.634, 2.619, 2.62, 2.62, 2.635], "their_changes_from_the_crystal's_percent": [0.6, 0.0, 0.0, 0.0, 0.6], "each_face's_anions_and_any_foreign_ones_inside": {"top": ["2 O on 3 cations at 2.12 Å, -1.33 e", "2 OH on 1 cation at 2.09 Å, -0.69 e", "6 OH on 2 cations at 2.15 Å, -0.68 e", "1 OH2 on 0 cations, -0.02 e"], "bottom": ["2 O on 3 cations at 2.12 Å, -1.33 e", "2 OH on 1 cation at 2.10 Å, -0.69 e", "6 OH on 2 cations at 2.15 Å, -0.67 e", "1 OH2 on 0 cations, -0.02 e"]}, "cell_A": [[5.063, 0.0, 0.0], [0.0, 10.023, 0.0], [0.0, 0.0, 34.8]], "fractional_positions": {"H": "0.7797 0.3571 0.7990; 0.5726 0.2803 0.7730; 0.2189 0.8144 0.7694; 0.1557 0.2649 0.7628; 0.9061 0.0065 0.7464; 0.6063 0.4912 0.7457; 0.1176 0.6070 0.7359; 0.3787 0.1039 0.7351; 0.8320 0.2988 0.7326; 0.7040 0.8073 0.7306; 0.2065 0.8026 0.2680; 0.3275 0.2962 0.2665; 0.8810 0.1043 0.2644; 0.6146 0.6070 0.2634; 0.1017 0.4981 0.2541; 0.4075 0.0107 0.2536; 0.6534 0.2664 0.2359; 0.7265 0.8167 0.2290; 0.0735 0.2812 0.2256; 0.2835 0.3602 0.2010", "O": "0.7624 0.2810 0.7824; 0.3131 0.2825 0.7480; 0.1496 0.7831 0.7453; 0.4911 0.0309 0.7261; 0.0110 0.5330 0.7258; 0.5126 0.5153 0.7228; 0.9916 0.0247 0.7224; 0.6368 0.7922 0.7050; 0.8595 0.2936 0.7048; 0.1357 0.7115 0.6688; 0.3640 0.2112 0.6687; 0.4974 0.4755 0.6523; 0.0002 0.9755 0.6523; 0.0063 0.4730 0.6490; 0.4924 0.9736 0.6487; 0.6309 0.7065 0.6310; 0.8684 0.2070 0.6307; 0.1307 0.7878 0.5932; 0.3681 0.2876 0.5932; 0.9986 0.5218 0.5772; 0.4993 0.0216 0.5770; 0.0028 0.0222 0.5735; 0.4950 0.5223 0.5735; 0.6282 0.7909 0.5556; 0.8697 0.2912 0.5556; 0.3673 0.2099 0.5182; 0.1304 0.7098 0.5181; 0.9983 0.9763 0.5017; 0.4995 0.4763 0.5017; 0.0031 0.4759 0.4982; 0.4947 0.9760 0.4982; 0.8697 0.2071 0.4805; 0.6280 0.7070 0.4804; 0.3670 0.2885 0.4430; 0.1306 0.7882 0.4430; 0.9985 0.5220 0.4264; 0.4990 0.0219 0.4264; 0.0027 0.0221 0.4229; 0.4950 0.5222 0.4227; 0.8701 0.2904 0.4055; 0.6282 0.7906 0.4054; 0.3641 0.2094 0.3680; 0.1345 0.7091 0.3677; 0.9948 0.9739 0.3511; 0.5033 0.4733 0.3508; 0.0014 0.4750 0.3477; 0.4957 0.9750 0.3476; 0.8642 0.2094 0.3302; 0.6349 0.7093 0.3300; 0.3514 0.2922 0.2944; 0.1456 0.7906 0.2941; 0.4939 0.0285 0.2776; 0.0088 0.5201 0.2773; 0.5041 0.5349 0.2736; 0.9964 0.0328 0.2735; 0.6535 0.7860 0.2529; 0.8109 0.2846 0.2506; 0.2630 0.2813 0.2164", "Hf": "0.2486 0.8842 0.6956; 0.2466 0.3837 0.6955; 0.2556 0.6143 0.6182; 0.2429 0.1139 0.6180; 0.2441 0.3843 0.5426; 0.2537 0.8842 0.5426; 0.2434 0.1139 0.4674; 0.2543 0.6138 0.4673; 0.2428 0.3838 0.3923; 0.2545 0.8836 0.3922; 0.2357 0.1083 0.3187; 0.2620 0.6067 0.3183", "Zr": "0.7615 0.6068 0.6815; 0.7366 0.1084 0.6809; 0.7541 0.8822 0.6073; 0.7434 0.3827 0.6073; 0.7439 0.1149 0.5322; 0.7540 0.6148 0.5322; 0.7533 0.8832 0.4569; 0.7444 0.3833 0.4569; 0.7427 0.1150 0.3816; 0.7556 0.6154 0.3814; 0.7464 0.3828 0.3038; 0.7480 0.8831 0.3036"}}, "notes_on_the_results": {"doubts": ["The bare film that its change counts from is only metastable, 0.06 J/m² over one that has left the phase, in r²SCAN+rVV10.", "Some of its molecules are on no cation, and can turn at little cost, so its levels and the vacuum's step are those of just one of many nearly tied arrangements."]}, "run_times": ["a crystal's r²SCAN+rVV10 relaxation in VASP, with steps from PET-MAD, 2 runs (12 to 24 atoms): 255 to 776 s each on 16 vCPUs (AMD EPYC).", "a search of the faces with the learned potential PET-MAD, 14 runs (72 to 102 atoms): 245 to 2,603 s each on 16 vCPUs (AMD EPYC, Intel Xeon).", "a film's r²SCAN+rVV10 relaxation in VASP, with steps from PET-MAD, 4 runs (72 atoms): 676 to 2,126 s each on 16 vCPUs (AMD EPYC, Intel Xeon).", "a film's r²SCAN+rVV10 relaxation in VASP, with steps from PET-MAD, 8 runs (102 atoms): 623 to 2,273 s each on 32 vCPUs (AMD EPYC, Intel Xeon).", "relaxations with the learned potential PET-MAD, 6 runs (72 to 102 atoms): 44 to 103 s each on 8 vCPUs (AMD EPYC, Intel Xeon).", "a film's single points in VASP, in r²SCAN+rVV10, r²SCAN, PBEsol and the LDA, with Bader's charges by critic2 (102 atoms): 1,264 s on 32 vCPUs (Intel Xeon).", "a film's one-shot HSE06 single point in VASP, after one in r²SCAN+rVV10, 2 runs (72 to 102 atoms): 925 to 2,148 s each on 32 vCPUs (AMD EPYC).", "a crystal's single points in VASP, in r²SCAN+rVV10, r²SCAN, PBEsol and the LDA, with Bader's charges by critic2 (24 atoms): 326 s on 8 vCPUs (Intel Xeon).", "a crystal's one-shot HSE06 single point in VASP, after one in r²SCAN+rVV10, 2 runs (24 atoms): 231 to 281 s each on 16 vCPUs (Intel Xeon).", "a crystal's single points in VASP, in r²SCAN+rVV10, r²SCAN, PBEsol and the LDA, with Bader's charges by critic2, 2 runs (12 to 24 atoms): 322 to 505 s each on 16 vCPUs (AMD EPYC).", "a crystal's one-shot HSE06 single point in VASP, after one in r²SCAN+rVV10 (12 atoms): 210 s on 8 vCPUs (AMD EPYC).", "a film's single points in VASP, in r²SCAN+rVV10, r²SCAN, PBEsol and the LDA, with Bader's charges by critic2 (72 atoms): 1,396 s on 16 vCPUs (Intel Xeon).", "a molecule's r²SCAN+rVV10 relaxation in VASP, and its single points in the other functionals (3 atoms): 457 s on 16 vCPUs (AMD EPYC)."]}